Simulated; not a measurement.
{"formula": "Rb2Sc2ZrTe6", "space_group": "C2/m", "property": "orbital make-up of the electronic states", "method": {"name": "r²SCAN+rVV10, with Löwdin's projections of the states", "program": "our DFT code", "known_error": "In our tests on 61 crystals, our DFT code and VASP agreed within 0.05 eV on a centre and 1 point on a share nine times in ten, but another choice of orbitals often changes a share by 10 to 60% of itself, and typically moves a centre by 0.1 eV, or by 0.3 for an early metal's d and 0.7 for a metal's p."}, "notes": ["Our DFT code projects the states on free atoms' orbitals, made orthogonal by Löwdin's method, and our own script averages over energy, so counts and shares are approximate.", "A shell's centre is the mean energy of the middle 80% of its filled states, over all its element's atoms, and its marks are the means around their 10% and 90% points. Its count includes its share of the bonds, so a formally empty shell has one too.", "Energies are from the valence-band top, and states are counted down to −17 eV. A shell may have gaps between its marks, so its centre is a mean and needn't be a level. Weight in a distant band can pull a mark far out, and the centre too.", "The shares of the highest filled and the lowest empty state are means over any states that are degenerate with them. Those within 0.3 eV can differ, since a flatter band nearby can outweigh that state.", "The rest of the states lies in shells that aren't named, such as most elements' outer s, or in no orbital, as between the atoms. Most metals' empty p shells aren't projected on, so their neighbours' counts and shares take in part of that weight.", "The d shell of Sc is wide enough to take in part of the neighbours' states, so its weight in the filled states can be too high.", "These states are calculated without spin–orbit coupling, which would split Rb 4p and Te 5p.", "The remaining notes are on the crystal's structure and ground state.", "Without spin–orbit coupling, a narrow gap in r²SCAN+rVV10 of a compound of Sb, Te, Hg or Tl can be too wide as well as too narrow.", "With spin–orbit coupling a gap in r²SCAN+rVV10 is usually too narrow, so it needn't be nearer the real one than the gap without."], "structure": {"cell": {"a": 7.237, "b": 12.542, "c": 8.975, "beta": 105.73}, "sites": [["Rb", "4g", 0, 0.1665, 0], ["Sc", "4h", 0, 0.3319, 0.5], ["Zr", "2c", 0, 0, 0.5], ["Te", "4i", 0.2705, 0, 0.3084], ["Te", "8j", 0.2326, 0.1642, 0.6929]], "relaxed_in": "r²SCAN+rVV10", "starting_structure": "a calculated one from the Alexandria database"}, "values": {"filled_shells": {"Rb 4p": {"electrons_per_atom": 6.0, "centre_eV": -11.86, "lower_mark_eV": -12.0, "upper_mark_eV": -11.3}, "Sc 3d": {"electrons_per_atom": 1.7, "centre_eV": null, "lower_mark_eV": null, "upper_mark_eV": -1.3}, "Zr 4d": {"electrons_per_atom": 2.7, "centre_eV": null, "lower_mark_eV": null, "upper_mark_eV": -1.7}, "Te 5s": {"electrons_per_atom": 1.8, "centre_eV": -10.72, "lower_mark_eV": -11.5, "upper_mark_eV": -9.7}, "Te 5p": {"electrons_per_atom": 4.7, "centre_eV": -2.33, "lower_mark_eV": -3.7, "upper_mark_eV": -1.1}}, "shares_within_0.3_eV_of_the_valence_band_top_percent": {"Te 5p": 91, "Sc 3d": 4, "Zr 4d": 3, "the rest": 2}, "shares_within_0.3_eV_of_the_conduction_band_bottom_percent": {"Zr 4d": 46, "Sc 3d": 35, "Te 5p": 10, "Te 5s": 1, "the rest": 8}, "shares_of_the_highest_filled_state_percent": {"Te 5p": 99, "the rest": 1}, "shares_of_the_lowest_empty_state_percent": {"Zr 4d": 43, "Sc 3d": 38, "Te 5p": 9, "Te 5s": 1, "the rest": 9}}, "ground_state": {"method": "r²SCAN+rVV10", "program": "our DFT code", "energy_above_hull_meV_per_atom": 1, "magnetic_order": "none"}, "notes_on_the_results": {"notes": ["Part of Sc 3d lies far down, among the s bands, which pull its lower mark down to −6.8 eV, and can pull its centre too, which comes out at −2.29 eV, so neither is given as a value.", "Part of Zr 4d lies far down, among the s bands, which pull its lower mark down to −7.3 eV, and can pull its centre too, which comes out at −2.79 eV, so neither is given as a value.", "The highest energy at which Rb 4p holds most of the states is −11.69 eV, with no empty range between that and the next filled states."]}, "run_times": {"this_property": ["Our DFT code, r²SCAN+rVV10 single point with density of states (11 atoms, 100 k-points, 567-point k-mesh for the density of states): 43 s on 16 vCPUs (Intel Xeon)."]}}